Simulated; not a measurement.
{"formula": "LaMn4Si2", "space_group": "Cmmm", "property": "magnetic ordering temperature, exchange couplings and magnons", "method": {"name": "r²SCAN linear response, with a classical Monte Carlo", "program": "The DFT code and UppASD 6.0.2"}, "notes": ["These values belong to the calculated collinear order, which may well not be the real one, and another order would have others.", "The spins are turned slightly, with all the electrons free to relax, and the energy is mapped on E = −Σ J e·e over pairs of unit vectors, so a positive J favours parallel spins.", "The model leaves out anisotropy, which can hold a collinear order against a small gain.", "The Curie–Weiss temperature is much rougher than an ordering temperature, and can have the wrong sign where couplings compete.", "A coupling's neighbours are the number of such pairs that an atom of its first site has, on average.", "An element's sites are numbered as they come in the structure.", "The remaining notes are on the crystal's structure and ground state.", "r²SCAN can give a metal moments that are too large, or that the real one lacks, and can choose the wrong order.", "r²SCAN's large moments on Mn made several metals' volumes over 5% too large in our tests."], "caution": "Some of these results are doubtful; see the notes after them.", "structure": {"cell": {"a": 4.171, "b": 14.287, "c": 4.173}, "sites": [["La", "2a", 0, 0, 0], ["Mn", "4i", 0, 0.3092, 0], ["Mn", "4j", 0, 0.1921, 0.5], ["Si", "4j", 0, 0.4129, 0.5]], "relaxed_in": "r²SCAN", "starting_structure": "a calculated one from the Alexandria database"}, "values": {"neel_temperature_K": null, "mean_field_temperature_K": null, "curie_weiss_temperature_K": -2060, "model_keeps_the_order": false, "magnon_bandwidth_meV": null, "mean_spins_with_what_they_induce_μB": {"Mn1": 3.71, "Mn2": 3.75}, "chief_couplings": [{"pair": "Mn2–Mn2", "distance_Å": 2.66, "neighbours": 2, "spins": "opposed", "J_meV": -37.5}, {"pair": "Mn2–Mn2", "distance_Å": 4.17, "neighbours": 2, "spins": "parallel", "J_meV": -45.4}, {"pair": "Mn2–Mn2", "distance_Å": 4.17, "neighbours": 2, "spins": "parallel", "J_meV": 2.6}, {"pair": "Mn2–Mn2", "distance_Å": 4.95, "neighbours": 4, "spins": "opposed", "J_meV": -17.6}, {"pair": "Mn1–Mn2", "distance_Å": 2.67, "neighbours": 2, "spins": "opposed", "J_meV": -22.1}, {"pair": "Mn1–Mn2", "distance_Å": 2.95, "neighbours": 4, "spins": "parallel", "J_meV": -94.7}, {"pair": "Mn1–Mn2", "distance_Å": 4.95, "neighbours": 4, "spins": "opposed", "J_meV": -14.7}, {"pair": "Mn1–Mn2", "distance_Å": 6.22, "neighbours": 4, "spins": "parallel", "J_meV": 4.1}, {"pair": "Mn1–Mn1", "distance_Å": 2.69, "neighbours": 2, "spins": "opposed", "J_meV": -1.6}, {"pair": "Mn1–Mn1", "distance_Å": 4.17, "neighbours": 2, "spins": "parallel", "J_meV": -45.7}, {"pair": "Mn1–Mn1", "distance_Å": 4.17, "neighbours": 2, "spins": "parallel", "J_meV": 6.3}]}, "ground_state": {"method": "r²SCAN", "program": "dft", "energy_above_hull_meV_per_atom": 41, "magnetic_order": "antiferromagnetic"}, "notes_on_the_results": {"notes": ["In this calculation it is a metal.", "All of one atom's couplings add up to: Mn1 −194, Mn2 −116 meV. In such a sum each counts as positive where it favours this order. The model fades them out between 12 and 24 Å, and each sum is of the faded ones, though the chief couplings are given whole. Couplings that aren't listed change these sums markedly. In the model, parallel spins lie 189 meV per spin above this order, with the structure held.", "Cooled in UppASD, the model ends in another collinear order, 250 meV per spin below this order. In that state the Mn1–Mn2 pairs at 2.95 Å that are parallel in this order have a mean cosine of −1.00, and the Mn1–Mn2 pairs at 6.60 Å that are parallel in this order have a mean cosine of −1.00.", "In a classical Monte Carlo (UppASD) the cooled state orders at 767 K, against 1350 K in mean field. Since that state isn't the collinear order that was calculated, neither of its temperatures is given as a value. Couplings from small turns may not hold so far from the calculated order, so they suggest only that turning some spins would lower it.", "The response is on a k-mesh of 432 points, with a smearing of 0.1 eV.", "A metal's distant couplings converge slowly. In our test on 142 metals of up to 16 atoms, by the force theorem, a k-mesh 1.5 times as fine, with the couplings faded out by 36 Å, changed the mean-field temperature by a median 1%. It changed those stiffnesses and magnon speeds that we would give as values by a median 3%, and one in ten by over 14%, and it reversed the order's stability against small turns in 9 of the metals.", "The remaining notes are on the crystal's structure and ground state.", "Against the structure on which the magnetic orders were first compared, the lowest one's relaxation strains the crystal by up to 2.7% and shifts atoms by up to 0.06 Å."]}, "run_times": {"this_property": ["r²SCAN single point (14 atoms, 80 k-points, spin-polarised, light settings): 21 s on 4 vCPUs (AMD EPYC).", "r²SCAN single point with exchange couplings (14 atoms, 432 k-points, spin-polarised): 30 min on 16 vCPUs (Intel Xeon).", "UppASD, classical Heisenberg Monte Carlo temperature scan with the model's ground state (8 spins and 7,512 couplings per cell, supercells of some thousands of spins): 11 min on 4 vCPUs (AMD EPYC).", "Together these used 8.8 vCPU-hours."]}}